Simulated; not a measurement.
{"formula": "Cu3AsSeS3", "space_group": "Cm", "property": "dielectric response", "method": {"name": "r²SCAN perturbation theory, at 0 K", "program": "dft", "known_error": "In our tests against measurements, in r²SCAN, electronic permittivities were typically 5% off (81 crystals)."}, "notes": ["HSE06, or a U, can also open a gap in a crystal that is really a metal, and an insulator's response then doesn't apply to it.", "The remaining notes are on the crystal's structure and ground state.", "r²SCAN puts Cu's and Ag's filled d levels too high, so such a compound's gap is typically 0.6 to 1.1 eV too narrow, and can close."], "caution": "Some of these results are doubtful; see the notes after them.", "values": {"static_permittivity": null, "electronic_permittivity": null, "ionic_permittivity": null, "refractive_index": null, "principal_refractive_indices": null, "birefringence": null, "reflectance_below_the_gap": null, "electronic_polarisability_Å3_per_formula_unit": null, "static_permittivity_tensor": null, "electronic_permittivity_tensor": null, "born_charges_e": null, "infrared_active_frequencies_cm-1": null, "permittivity_that_each_adds": null, "other_optical_frequencies_cm-1": null, "highest_polar_longitudinal_frequency_cm-1": null}, "structure": {"cell": {"a": 7.575, "b": 7.509, "c": 6.509, "beta": 125.25}, "sites": [["Cu", "2a", 0, 0, 0], ["Cu", "4b", 0.0046, 0.2646, 0.5262], ["As", "2a", 0.4894, 0, 0.0105], ["Se", "2a", 0.8767, 0, 0.2711], ["S", "2a", 0.3696, 0, 0.26], ["S", "4b", 0.3698, 0.2468, 0.7586]], "relaxed_in": "r²SCAN", "starting_structure": "a calculated one from the Open Quantum Materials Database"}, "ground_state": {"method": "r²SCAN", "program": "dft", "energy_above_hull_meV_per_atom": 33, "magnetic_order": "none"}, "notes_on_the_results": {"notes": ["No permittivity is given. In r²SCAN the crystal has no gap, so it screens a steady field completely.", "The crystal has no gap in r²SCAN, and a separate run found one of 0.40 eV in HSE06."]}}